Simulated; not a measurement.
{"formula": "Hf2Ti4In2C", "space_group": "Immm", "property": "relaxed structure and formation energy", "method": {"name": "r²SCAN", "program": "dft", "known_error": "On alloys and other crystals with few anions or none in our tests, it missed measured formation enthalpies by 0.05 eV per atom and volumes by 1.5% on average. Its competing phases and elements may have used any of our builds. Put on one zero, their energies agreed within 0.13 meV per atom in nine of ten, but about one magnetic run in fifty ended in another state."}, "notes": ["DFT took every step of the relaxation. No distortion of lower symmetry was looked for, except any that an order of spins or orbitals brings, so the crystal may be unstable against one.", "The values with spin–orbit coupling rest on a further run, with no atom moved and the spins started along c. All the others leave it out.", "The hull is built from a list of measured and predicted phases of these elements, in the same method. Most of those were relaxed by a learned potential and then loosely by DFT, which in a few left the potential's cell as it was.", "In our tests the cohesive energies of 22 transition metals missed by 0.4 eV per atom on average, and a compound carries its elements' errors in proportion.", "The states at the Fermi level are averaged over about 0.1 eV.", "Our list of phases has no other structure of this formula, so none was compared."], "caution": "Some of these results are doubtful; see the notes after them.", "structure": {"cell": {"a": 6.238, "b": 6.254, "c": 8.153}, "sites": [["Hf", "4i", 0, 0, 0.2773], ["Ti", "8n", 0.2242, 0.2521, 0], ["In", "4j", 0.5, 0, 0.2366], ["C", "2a", 0, 0, 0]], "relaxed_in": "r²SCAN", "before_relaxation": {"source": "a calculated one from the Alexandria database", "space_group": "I4/mmm", "cell": {"a": 6.265, "c": 8.169}, "sites": [["Hf", "4e", 0, 0, 0.2775], ["Ti", "8h", 0.2387, 0.2387, 0], ["In", "4d", 0, 0.5, 0.25], ["C", "2a", 0, 0, 0]]}}, "values": {"formation_energy_eV_per_atom": -0.391, "energy_above_hull_meV_per_atom": 62, "cohesive_energy_eV_per_atom": 5.27, "band_gap_eV": 0.0, "states_at_fermi_level_per_eV_per_atom": 0.6, "unenhanced_sommerfeld_coefficient_mJ_per_K2_per_mol_of_atoms": 1.42, "density_g_per_cm3": 8.25, "volume_Å3_per_atom": 17.67, "magnetic_order": "antiferromagnetic", "kind_of_order_is_decided_in_this_method": true, "net_moment_μB_per_formula_unit": 0.0, "formation_energy_with_spin_orbit_eV_per_atom": -0.393, "band_gap_with_spin_orbit_eV": 0.0, "states_at_fermi_level_with_spin_orbit_per_eV_per_atom": 0.61, "dimensions_of_bonding": 3, "is_polar": false, "nearest_neighbours_Å": {"Ti–C": 2.11, "Hf–C": 2.26, "Ti–In": 3.0}, "neighbours": {"Hf": "1 C at 2.26 Å, 8 Ti (4 at 2.94 and 4 at 3.09 Å), 4 In (2 at 3.13 and 2 at 3.14 Å) and 1 Hf at 3.63 Å", "Ti": "1 C at 2.11 Å, 4 Ti at 2.80 to 3.44 Å, 4 Hf (2 at 2.94 and 2 at 3.09 Å) and 4 In (2 at 3.00 and 2 at 3.03 Å)", "In": "8 Ti (4 at 3.00 and 4 at 3.03 Å) and 4 Hf (2 at 3.13 and 2 at 3.14 Å) [cuboctahedron]", "C": "4 Ti at 2.11 Å and 2 Hf at 2.26 Å [CTi₄Hf₂ octahedron, angles 83 to 97°]"}, "shortest_distances_of_other_pairs_Å": {"In–In": 3.86}, "lowest_mixture_of_other_formulas": [{"formula": "Ti3In", "space_group": "I4/mmm", "share_of_atoms": 0.444, "formation_energy_eV_per_atom": -0.197, "structure_is_from": "the Materials Project"}, {"formula": "Hf2InC", "space_group": "P6_3/mmc", "share_of_atoms": 0.381, "formation_energy_eV_per_atom": -0.819, "structure_is_from": "the Materials Project"}, {"formula": "HfTi2", "space_group": "P6/mmm", "share_of_atoms": 0.095, "formation_energy_eV_per_atom": -0.017, "structure_is_from": "OQMD"}, {"formula": "Ti3InC", "space_group": "Pm-3m", "share_of_atoms": 0.079, "formation_energy_eV_per_atom": -0.645, "structure_is_from": "the Materials Project"}], "energy_above_that_mixture_meV_per_atom": 62}, "notes_on_the_results": {"notes": ["The crystal's relaxation began in space group I4/mmm with 9 atoms in the primitive cell, and didn't keep that symmetry.", "Started from a learned potential's guess instead, DFT relaxes the crystal into another form, which isn't clearly lower.", "The formation energy is relative to hcp Hf, ω-Ti (lower in r²SCAN than its usual form), tetragonal In and graphite.", "DFT often gives a metal weak moments that the real one lacks, so this one's may not be real."]}, "run_times": {"relaxation_and_ground_state": ["The learned potential PET-MAD, first guess at the structure, which DFT may not use (9 atoms): 10 s on 4 vCPUs (AMD EPYC).", "r²SCAN single point, 19 runs: from 5 s (9 atoms, 192 k-points, light settings) to 52 s (18 atoms, 96 k-points, spin-polarised, light settings) on 4 vCPUs, summing to 8.2 min.", "r²SCAN single point, 12 runs: from 10 s (18 atoms, 256 k-points, spin-polarised) to 73 s (18 atoms, 108 k-points, spin-polarised, light settings) on 16 vCPUs (AMD EPYC), summing to 4.6 min.", "r²SCAN relaxation, 9 runs: from 8 s (9 atoms, 7×7×7 k-mesh, 4 steps) to 82 s (18 atoms, 108 k-points, spin-polarised, 14 steps) on 16 vCPUs (AMD EPYC), summing to 4.6 min.", "r²SCAN relaxation (9 atoms, 5×5×5 k-mesh, 4 steps): 8 s on 4 vCPUs (AMD EPYC).", "r²SCAN single point (9 atoms, 200 k-points, spin-polarised, light settings): 74 s on 4 vCPUs (AMD EPYC).", "r²SCAN single point, 2 runs (18 atoms, 108 k-points, spin-polarised, light settings): 61 s to 1.9 min each on 16 vCPUs (AMD EPYC).", "r²SCAN single point with band energies (9 atoms, 8×8×8 k-mesh, bands at 244 k-points, spin-polarised): 36 s on 16 vCPUs (AMD EPYC).", "r²SCAN single point with density of states (9 atoms, 5×5×5 k-mesh, 10×10×10 k-mesh for the density of states, spin-polarised): 20 s on 16 vCPUs (AMD EPYC).", "r²SCAN+SOC single point with density of states (9 atoms, 5×5×5 k-mesh, 10×10×10 k-mesh for the density of states): 62 s on 16 vCPUs (AMD EPYC).", "Together these used 4.4 vCPU-hours."]}}